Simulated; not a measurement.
{"formula": "C18H26K2N2O4S4", "space_group": "P-1", "property": "one free layer's structure and bands, and the energy to peel it off the crystal", "method": {"name": "r²SCAN+rVV10, with HSE06 for the gap that is marked so", "program": "dft", "known_error": "In our tests its exfoliation energies lay within the wide scatter of measurements for three crystals and 35% under the one measurement for a fourth, the gaps of 11 monolayers were on average a fifth narrower than tunnelling spectra give on a substrate (which itself narrows them), and the ionisation energies of three dichalcogenides were within 0.15 eV of the usual values on a substrate, so that with the narrow gaps their affinities came out 0.4 to 0.6 eV too large, while wide-gap BN's ionisation energy was 1.5 eV too small. Those tests were all without HSE06."}, "notes": ["Energies are for each Å² that the layer has in the crystal.", "The layers touch through hydrogen atoms and may be held by hydrogen bonds, which hold none of the crystals in our tests.", "Here k is in the reciprocal vectors of the layer's cell.", "The layer's values leave out spin–orbit coupling.", "The shortest contact between the crystal's layers is O–H.", "The layer was relaxed with about 14 Å of vacuum between its images, keeping its symmetry, and wasn't tested for distortions or unstable vibrations. Its cell is converged to about 0.3% by its stress, with any steps made between relaxations in fixed cells.", "The space group and the ground state are the bulk crystal's, as are the sizes of the errors in the later notes, though their warnings about the method hold for the layer too.", "The remaining notes are on the crystal's structure and ground state.", "The gap in r²SCAN+rVV10 is typically 20 to 30% too narrow, by our tests."], "caution": "Some of these results are doubtful; see the notes after them.", "values": {"exfoliation_energy_meV_per_Å2": null, "exfoliation_energy_without_relaxing_the_layer_meV_per_Å2": 25.6, "layer_band_gap_eV": null, "layer_spacing_in_the_crystal_Å": 6.05, "shortest_contact_between_layers_Å": 1.77}, "structure": {"free_layer": {"layer_group_in_its_standard_setting": "p-1", "cell": {"a": 8.855, "b": 11.945, "gamma": 102.45}, "columns": ["element", "x", "y", "height_Å"], "atoms": [["K", 0.6942, 0.9241, -0.035], ["K", 0.3058, 0.0759, 0.035], ["C", 0.3627, 0.2758, -2.41], ["C", 0.5066, 0.2482, -2.267], ["C", 0.1447, 0.3608, -1.566], ["C", 0.2996, 0.3292, -1.374], ["C", 0.5895, 0.2735, -1.082], ["C", 0.9343, 0.5259, -0.266], ["C", 0.0258, 0.7357, -0.222], ["C", 0.3831, 0.3543, -0.188], ["C", 0.527, 0.3267, -0.043], ["C", 0.473, 0.6733, 0.043], ["C", 0.6169, 0.6457, 0.188], ["C", 0.9742, 0.2643, 0.222], ["C", 0.0657, 0.4741, 0.266], ["C", 0.4105, 0.7265, 1.082], ["C", 0.7004, 0.6708, 1.374], ["C", 0.8553, 0.6392, 1.566], ["C", 0.4934, 0.7518, 2.267], ["C", 0.6373, 0.7242, 2.41], ["O", 0.1843, 0.0055, -2.565], ["O", 0.4394, 0.9232, -1.511], ["O", 0.5606, 0.0768, 1.511], ["O", 0.8157, 0.9945, 2.565], ["N", 0.0589, 0.3617, -0.323], ["N", 0.9411, 0.6383, 0.323], ["H", 0.2975, 0.2539, -3.326], ["H", 0.5534, 0.2059, -3.078], ["H", 0.1358, 0.9269, -2.317], ["H", 0.1114, 0.0515, -2.301], ["H", 0.0751, 0.3011, -2.265], ["H", 0.4049, 0.9675, -2.212], ["H", 0.1618, 0.4472, -1.989], ["H", 0.3504, 0.8581, -1.437], ["H", 0.9421, 0.5345, -1.35], ["H", 0.7008, 0.2508, -0.96], ["H", 0.4091, 0.6546, -0.885], ["H", 0.6649, 0.6054, -0.633], ["H", 0.1761, 0.5298, -0.001], ["H", 0.8239, 0.4702, 0.001], ["H", 0.3351, 0.3946, 0.633], ["H", 0.5909, 0.3454, 0.885], ["H", 0.2992, 0.7492, 0.96], ["H", 0.0579, 0.4655, 1.35], ["H", 0.6496, 0.1419, 1.437], ["H", 0.8382, 0.5528, 1.989], ["H", 0.5951, 0.0325, 2.212], ["H", 0.9249, 0.6989, 2.265], ["H", 0.8886, 0.9485, 2.301], ["H", 0.8642, 0.0731, 2.317], ["H", 0.4466, 0.7941, 3.078], ["H", 0.7025, 0.7461, 3.326], ["S", 0.1243, 0.7281, -1.682], ["S", 0.9702, 0.1357, -0.559], ["S", 0.0298, 0.8643, 0.559], ["S", 0.8757, 0.2719, 1.682]], "relaxed_in": "r²SCAN+rVV10"}, "bulk_crystal": {"cell": {"a": 6.333, "b": 7.98, "c": 12.025, "alpha": 102.23, "beta": 102.98, "gamma": 92.35}, "sites": [["K", "2i", 0.0852, 0.1778, 0.4068], ["C", "2i", 0.0129, 0.1233, 0.8259], ["C", "2i", 0.0903, 0.7952, 0.8654], ["C", "2i", 0.1142, 0.1442, 0.1378], ["C", "2i", 0.124, 0.6182, 0.888], ["C", "2i", 0.1526, 0.9812, 0.1567], ["C", "2i", 0.2163, 0.063, 0.828], ["C", "2i", 0.2553, 0.9005, 0.8483], ["C", "2i", 0.3383, 0.4711, 0.7554], ["C", "2i", 0.4951, 0.4282, 0.0326], ["O", "2i", 0.2807, 0.0052, 0.5639], ["O", "2i", 0.4746, 0.7033, 0.5418], ["N", "2i", 0.3237, 0.5493, 0.8649], ["H", "2i", 0.0164, 0.4699, 0.1646], ["H", "2i", 0.0187, 0.7516, 0.1923], ["H", "2i", 0.1306, 0.6232, 0.9806], ["H", "2i", 0.2442, 0.2269, 0.1266], ["H", "2i", 0.3119, 0.9348, 0.1595], ["H", "2i", 0.343, 0.1418, 0.8104], ["H", "2i", 0.3758, 0.1012, 0.6178], ["H", "2i", 0.3669, 0.9054, 0.5585], ["H", "2i", 0.343, 0.4258, 0.0604], ["H", "2i", 0.4131, 0.853, 0.8474], ["H", "2i", 0.3861, 0.621, 0.5658], ["H", "2i", 0.4519, 0.6622, 0.4564], ["H", "2i", 0.4968, 0.6952, 0.0256], ["S", "2i", 0.1248, 0.4709, 0.6393], ["S", "2i", 0.4293, 0.624, 0.2627]], "relaxed_in": "r²SCAN+rVV10", "starting_structure": "a measured one from the Crystallography Open Database"}}, "ground_state": {"method": "r²SCAN+rVV10", "program": "dft", "energy_above_hull_meV_per_atom": 121, "magnetic_order": "none"}, "notes_on_the_results": {"notes": ["As the free layer relaxes it breaks or forms bonds (H–K goes from 3.57 to 2.88 Å), so it's no longer the crystal's layer. So the relaxed layer's figures are unreliable, and none is given as a value. Its structure is given as its runs left it.", "The layer changes its shape when it's freed, with atoms moving by up to 2.1 Å.", "The layer's gap comes out indirect, with its valence top at k = (0.5, 0) and its conduction bottom at k = (0.5, −0.5), but by under 0.1 eV, too little for the method to settle.", "In HSE06, by the DFT code, at the same positions and without spin–orbit coupling, the layer's gap is 3.93 eV, direct or nearly so. The crystal's gap in HSE06 is 3.85 eV."]}, "run_times": {"this_property": ["r²SCAN+rVV10 single point, 8 runs (56 atoms): from 11 s (30 k-points) to 18 s (6 k-points, cell with vacuum) on 16 vCPUs (AMD EPYC), summing to 1.8 min.", "r²SCAN+rVV10 relaxation in a fixed cell, 11 runs (56 atoms): from 24 s (30 k-points, 9 steps) to 1.7 min (6 k-points, cell with vacuum, 19 steps) on 16 vCPUs (AMD EPYC), summing to 10 min.", "r²SCAN+rVV10 single point with band energies, 2 runs (56 atoms, 6 k-points, cell with vacuum): 67 s (bands at 48 k-points) and 69 s (bands at 44 k-points) on 16 vCPUs (AMD EPYC).", "HSE06 single point with band energies, 2 runs (56 atoms): 49 s (4 k-points, bands at 3 k-points, cell with vacuum) and 67 s (20 k-points, bands at 6 k-points) on 32 vCPUs (AMD EPYC).", "Together these used 4.9 vCPU-hours."]}}